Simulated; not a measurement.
{"formula": "ICl", "space_group": "P2_1/c", "property": "relaxed structure and ground state", "method": {"name": "r²SCAN+D3", "program": "dft", "in_general": "The crystal is relaxed with density functional theory in a plane-wave PAW code, using r²SCAN+D3, with spin. That is r²SCAN, a meta-GGA functional, with the D3(BJ) correction for dispersion forces. DFT starts from a learned potential's guess (PET-MAD or PET-OMat) where that lies near the starting structure, and from the starting structure too where the guess goes far. A few collinear magnetic orders are tried wherever a moment survives, and the relaxation keeps the starting symmetry unless such an order lowers it. All this is at 0 K, for perfectly ordered crystals, without zero-point energy, spin–orbit coupling or a Hubbard U. D3 adds an attraction between pairs of atoms, whose strength goes by their elements and their numbers of neighbours. It is used with Becke–Johnson damping and without its three-body term. D4 has one, but its pair terms differ too, since they depend on charges and have other fitted numbers. In the binding between layers, chains or molecules, that difference outweighed the triples in about half of 38 crystals that we compared. For some elements the pairs' strength can change abruptly with the number of neighbours, which put steps of up to 75 meV per atom in the energies of their measured crystals as we scaled the cells. Such steps turned up with Cr, Mn, Fe, Co, Ni, Ge, Mo, Tc, Ru, Pd, In, Sn, W, Re, Tl and Pb, though seldom with some of them."}, "structure": {"cell": {"a": 12.01, "b": 4.338, "c": 11.736, "beta": 115.92}, "sites": [["I", "4e", 0.1852, 0.1294, 0.1095], ["I", "4e", 0.2913, 0.6158, 0.8648], ["Cl", "4e", 0.0915, 0.1484, 0.3835], ["Cl", "4e", 0.4643, 0.6606, 0.3443]], "relaxed_in": "r²SCAN+D3", "starting_structure": "a measured one from the Crystallography Open Database", "before_relaxation": {"space_group": "P2_1/c", "cell": {"a": 12.357, "b": 4.38, "c": 11.9, "beta": 117.45}, "sites": [["I", "4e", 0.179, 0.134, 0.091], ["I", "4e", 0.297, 0.632, 0.861], ["Cl", "4e", 0.084, 0.152, 0.378], ["Cl", "4e", 0.462, 0.642, 0.342]]}}, "values": {"volume_Å3_per_atom": 34.37, "density_g_per_cm3": 3.92, "formation_energy_eV_per_atom": -0.242, "band_gap_eV": 1.96, "least_direct_gap_eV": 2.07, "magnetic_order": "none"}, "measured": ["Measured at an unlisted temperature: a = 12.357 Å, b = 4.380 Å, c = 11.900 Å and β = 117.45° (Wyckoff, Crystal Structures, volume 1, 1963; COD 9008992). The relaxed volume is 3.8% smaller. In the measured cell, the relaxed fractional coordinates put every atom within 0.20 Å of its measured place. One I atom's nearest Cl in the measured crystal lies at 2.44 Å, and in the relaxed one those two lie 2.57 Å apart. Either the calculation or the measurement may be at fault, since published coordinates are often much less sure than the cell."], "notes_on_the_results": {"notes": ["Relaxed ICl: space group P2_1/c, 16 atoms in the primitive cell, 34.37 Å³ per atom, 3.92 g/cm³", "Neighbours: I1 has 1 Cl at 2.57 Å and 1 I at 2.90 Å (Cl–I–I 180°). I2 has 2 Cl at 2.40 and 2.75 Å and 1 I at 2.90 Å. Cl1 has 2 I at 2.57 and 2.75 Å (104° apart). Cl2 has 1 I at 2.40 Å.", "The strongest bonds, judged by their lengths, form chains, and the shortest contact between those is Cl–Cl at 3.46 Å.", "DFT ends in this structure both from the starting structure and from a learned potential's guess.", "Formation energy: −0.242 eV per atom, from solid I₂ (space group Cmce) and Cl₂ molecules.", "Magnetism: no moments survive from a start with parallel spins.", "Band gap (r²SCAN+D3): 1.96 eV, indirect, from the zone-boundary point k = (0.5, 0, 0) to a point near k = (0.54, 0.03, −0.46). At their nearest, the two edges' k-points lie 0.27 Å⁻¹ apart. The least direct gap is 2.07 eV, at a point near k = (0.26, 0.01, −0.47). Here k is in the reciprocal axes of the conventional cell."]}, "run_times": {"this_calculation": ["r²SCAN+D3 single point, 2 runs (16 atoms, spin-polarised): 14 s (18 k-points) and 16 s (24 k-points) on 4 vCPUs (AMD EPYC).", "r²SCAN+D3 relaxation, 4 runs (16 atoms): from 7 s (15 k-points, 7 steps) to 19 s (18 k-points, 11 steps) on 16 vCPUs, summing to 46 s.", "r²SCAN+D3 single point with band energies, 3 runs (16 atoms, 24 k-points): from 11 s (bands at 34 k-points) to 16 s (bands at 55 k-points) on 16 vCPUs, summing to 42 s.", "s-dftd3, D3 dispersion energies at several volumes (16 atoms): 1 s on 4 vCPUs (AMD EPYC).", "Together these used 26 vCPU-minutes."]}}